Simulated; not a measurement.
{"series": "Responses to fields and strains: GaN with 2n Ca on cation sites and n Ta on cation sites, in a cell of 48 formula units, stress-free", "what_changes": "the number n", "about": "These values are gathered from the members' own records, and the series may have further members that aren't given here. A pair of members is compared in the methods that have both. The methods disagree on it if two put it in opposite orders, each by more than any stated margin, and it's otherwise too close to tell if one is within that margin. Signs are counted likewise. A percentage is null where the mean size is within the margin. Agreement between methods doesn't show that they're right.", "quantities": [{"quantity": "the wurtzite phase's static permittivity along c", "methods_and_checks": ["DFT, for one domain at 0 K, from structures that the learned potential PET-MAD proposed. Each functional has its own relaxations. Against measurements, the static permittivity of stress-free cells in r²SCAN+rVV10 had errors of +0 to +1% (2 values) in GaN."], "members": [{"member": "n = 0 (Ga48N48)", "r²SCAN+rVV10": 10.54, "r²SCAN": 10.63, "PBEsol": 11.19, "LDA": 10.7, "HSE06": 10.28}, {"member": "n = 1 (Ga45Ca2TaN48)", "r²SCAN+rVV10": 11.09, "r²SCAN": 11.18, "PBEsol": 11.79, "LDA": 11.32, "HSE06": 10.81}, {"member": "n = 2 (Ga42Ca4Ta2N48)", "r²SCAN+rVV10": 11.36, "r²SCAN": 11.45, "PBEsol": 12.08, "LDA": 11.62, "HSE06": 11.07}, {"member": "n = 4 (Ga36Ca8Ta4N48)", "r²SCAN+rVV10": 12.41, "r²SCAN": 12.61, "PBEsol": 13.25, "LDA": 12.74, "HSE06": 12.3}, {"member": "n = 6 (Ga30Ca12Ta6N48)", "r²SCAN+rVV10": 14.35, "r²SCAN": 14.83, "PBEsol": 14.99, "LDA": 14.34, "HSE06": 14.89}, {"member": "n = 8 (Ga24Ca16Ta8N48)", "r²SCAN+rVV10": 14.33, "r²SCAN": 15.49, "PBEsol": 15.38, "LDA": 15.06, "HSE06": 16.42}], "agreement": {"margin": 0.05, "all methods": {"on_each_member's_sign": {"agree": 6, "disagree": 0}, "on_each_pair's_order": {"agree": 14, "disagree": 0, "too_close_to_tell": 1}}, "r²SCAN against r²SCAN+rVV10": {"on_each_member's_sign": {"agree": 6, "disagree": 0}, "on_each_pair's_order": {"agree": 14, "disagree": 0, "too_close_to_tell": 1}, "mean_difference": 0.352, "mean_absolute_difference_as_percent_of_the_mean_size": 2.8, "mean_absolute_difference_in_changes_between_members_as_percent_of_their_mean_size": 22.2}, "PBEsol against r²SCAN+rVV10": {"on_each_member's_sign": {"agree": 6, "disagree": 0}, "on_each_pair's_order": {"agree": 14, "disagree": 0, "too_close_to_tell": 1}, "mean_difference": 0.767, "mean_absolute_difference_as_percent_of_the_mean_size": 6.2, "mean_absolute_difference_in_changes_between_members_as_percent_of_their_mean_size": 8.9}, "LDA against r²SCAN+rVV10": {"on_each_member's_sign": {"agree": 6, "disagree": 0}, "on_each_pair's_order": {"agree": 14, "disagree": 0, "too_close_to_tell": 1}, "mean_difference": 0.283, "mean_absolute_difference_as_percent_of_the_mean_size": 2.3, "mean_absolute_difference_in_changes_between_members_as_percent_of_their_mean_size": 14.2}, "HSE06 against r²SCAN+rVV10": {"on_each_member's_sign": {"agree": 6, "disagree": 0}, "on_each_pair's_order": {"agree": 14, "disagree": 0, "too_close_to_tell": 1}, "mean_difference": 0.282, "mean_absolute_difference_as_percent_of_the_mean_size": 4.8, "mean_absolute_difference_in_changes_between_members_as_percent_of_their_mean_size": 48.7}}}, {"quantity": "the wurtzite phase's e33, in C/m²", "methods_and_checks": ["DFT, for one domain at 0 K, from structures that the learned potential PET-MAD proposed. Each functional has its own relaxations. This quantity wasn't checked against measurements in GaN."], "members": [{"member": "n = 0 (Ga48N48)", "r²SCAN+rVV10": 0.79, "r²SCAN": 0.73, "PBEsol": 0.75, "LDA": 0.81, "HSE06": 0.77}, {"member": "n = 1 (Ga45Ca2TaN48)", "r²SCAN+rVV10": 0.87, "r²SCAN": 0.8, "PBEsol": 0.83, "LDA": 0.9, "HSE06": 0.84}, {"member": "n = 2 (Ga42Ca4Ta2N48)", "r²SCAN+rVV10": 1.01, "r²SCAN": 0.93, "PBEsol": 0.97, "LDA": 1.04, "HSE06": 0.96}, {"member": "n = 4 (Ga36Ca8Ta4N48)", "r²SCAN+rVV10": 1.05, "r²SCAN": 0.95, "PBEsol": 1.04, "LDA": 1.16, "HSE06": 0.94}, {"member": "n = 6 (Ga30Ca12Ta6N48)", "r²SCAN+rVV10": 0.27, "r²SCAN": 0.06, "PBEsol": 0.43, "LDA": 0.57, "HSE06": 0.02}, {"member": "n = 8 (Ga24Ca16Ta8N48)", "r²SCAN+rVV10": 1.36, "r²SCAN": 0.75, "PBEsol": 1.19, "LDA": 1.85, "HSE06": -0.15}], "agreement": {"margin": 0.015, "all methods": {"on_each_member's_sign": {"agree": 5, "disagree": 1}, "on_each_pair's_order": {"agree": 9, "disagree": 6}}, "r²SCAN against r²SCAN+rVV10": {"on_each_member's_sign": {"agree": 6, "disagree": 0}, "on_each_pair's_order": {"agree": 12, "disagree": 3}, "mean_difference": -0.188, "mean_absolute_difference_as_percent_of_the_mean_size": 21.1, "mean_absolute_difference_in_changes_between_members_as_percent_of_their_mean_size": 50.1}, "PBEsol against r²SCAN+rVV10": {"on_each_member's_sign": {"agree": 6, "disagree": 0}, "on_each_pair's_order": {"agree": 15, "disagree": 0}, "mean_difference": -0.0233, "mean_absolute_difference_as_percent_of_the_mean_size": 8.6, "mean_absolute_difference_in_changes_between_members_as_percent_of_their_mean_size": 27.3}, "LDA against r²SCAN+rVV10": {"on_each_member's_sign": {"agree": 6, "disagree": 0}, "on_each_pair's_order": {"agree": 15, "disagree": 0}, "mean_difference": 0.163, "mean_absolute_difference_as_percent_of_the_mean_size": 18.3, "mean_absolute_difference_in_changes_between_members_as_percent_of_their_mean_size": 50.9}, "HSE06 against r²SCAN+rVV10": {"on_each_member's_sign": {"agree": 5, "disagree": 1}, "on_each_pair's_order": {"agree": 9, "disagree": 6}, "mean_difference": -0.328, "mean_absolute_difference_as_percent_of_the_mean_size": 36.8, "mean_absolute_difference_in_changes_between_members_as_percent_of_their_mean_size": 128.3}}}, {"quantity": "the wurtzite phase's d33 with its plane clamped, in pm/V", "methods_and_checks": ["DFT, for one domain at 0 K, from structures that the learned potential PET-MAD proposed. Each functional has its own relaxations. This quantity wasn't checked against measurements in GaN."], "members": [{"member": "n = 0 (Ga48N48)", "r²SCAN+rVV10": 1.96, "r²SCAN": 1.82, "PBEsol": 1.96, "LDA": 1.98, "HSE06": 1.92}, {"member": "n = 1 (Ga45Ca2TaN48)", "r²SCAN+rVV10": 2.43, "r²SCAN": 2.27, "PBEsol": 2.46, "LDA": 2.49, "HSE06": 2.37}, {"member": "n = 2 (Ga42Ca4Ta2N48)", "r²SCAN+rVV10": 3.21, "r²SCAN": 3.01, "PBEsol": 3.27, "LDA": 3.31, "HSE06": 3.07}, {"member": "n = 4 (Ga36Ca8Ta4N48)", "r²SCAN+rVV10": 4.19, "r²SCAN": 3.81, "PBEsol": 4.4, "LDA": 4.6, "HSE06": 3.72}, {"member": "n = 6 (Ga30Ca12Ta6N48)", "r²SCAN+rVV10": 1.76, "r²SCAN": 0.41, "PBEsol": 2.76, "LDA": 3.59, "HSE06": 0.12}, {"member": "n = 8 (Ga24Ca16Ta8N48)", "note": "Its own record lists a doubt. The wurtzite phase's softest strain has a modulus of 11 GPa in r²SCAN+rVV10, 28 GPa in r²SCAN, 30 GPa in PBEsol, 40 GPa in LDA and 28 GPa in HSE06, so the constants d that involve it are uncertain.", "r²SCAN+rVV10": 14.7, "r²SCAN": 7.35, "PBEsol": 12.26, "LDA": 14.26, "HSE06": -1.77}], "agreement": {"margin": 0.05, "all methods": {"on_each_member's_sign": {"agree": 5, "disagree": 1}, "on_each_pair's_order": {"agree": 7, "disagree": 8}}, "r²SCAN against r²SCAN+rVV10": {"on_each_member's_sign": {"agree": 6, "disagree": 0}, "on_each_pair's_order": {"agree": 15, "disagree": 0}, "mean_difference": -1.6, "mean_absolute_difference_as_percent_of_the_mean_size": 33.9, "mean_absolute_difference_in_changes_between_members_as_percent_of_their_mean_size": 55.1}, "PBEsol against r²SCAN+rVV10": {"on_each_member's_sign": {"agree": 6, "disagree": 0}, "on_each_pair's_order": {"agree": 13, "disagree": 2}, "mean_difference": -0.19, "mean_absolute_difference_as_percent_of_the_mean_size": 13.2, "mean_absolute_difference_in_changes_between_members_as_percent_of_their_mean_size": 24.7}, "LDA against r²SCAN+rVV10": {"on_each_member's_sign": {"agree": 6, "disagree": 0}, "on_each_pair's_order": {"agree": 12, "disagree": 3}, "mean_difference": 0.33, "mean_absolute_difference_as_percent_of_the_mean_size": 10.1, "mean_absolute_difference_in_changes_between_members_as_percent_of_their_mean_size": 17.4}, "HSE06 against r²SCAN+rVV10": {"on_each_member's_sign": {"agree": 5, "disagree": 1}, "on_each_pair's_order": {"agree": 10, "disagree": 5}, "mean_difference": -3.14, "mean_absolute_difference_as_percent_of_the_mean_size": 66.6, "mean_absolute_difference_in_changes_between_members_as_percent_of_their_mean_size": 120.9}}}, {"quantity": "the wurtzite phase's thickness coupling kt², in %", "methods_and_checks": ["DFT, for one domain at 0 K, from structures that the learned potential PET-MAD proposed. Each functional has its own relaxations. This quantity wasn't checked against measurements in GaN."], "members": [{"member": "n = 0 (Ga48N48)", "r²SCAN+rVV10": 1.6, "r²SCAN": 1.4, "PBEsol": 1.5, "LDA": 1.7, "HSE06": 1.6}, {"member": "n = 1 (Ga45Ca2TaN48)", "r²SCAN+rVV10": 2.1, "r²SCAN": 1.8, "PBEsol": 1.9, "LDA": 2.2, "HSE06": 2.0}, {"member": "n = 2 (Ga42Ca4Ta2N48)", "r²SCAN+rVV10": 3.1, "r²SCAN": 2.7, "PBEsol": 2.9, "LDA": 3.2, "HSE06": 2.9}, {"member": "n = 4 (Ga36Ca8Ta4N48)", "r²SCAN+rVV10": 3.9, "r²SCAN": 3.1, "PBEsol": 3.8, "LDA": 4.5, "HSE06": 3.1}, {"member": "n = 6 (Ga30Ca12Ta6N48)", "r²SCAN+rVV10": 0.4, "r²SCAN": 0.0, "PBEsol": 0.9, "LDA": 1.6, "HSE06": 0.0}, {"member": "n = 8 (Ga24Ca16Ta8N48)", "r²SCAN+rVV10": 13.6, "r²SCAN": 3.9, "PBEsol": 9.7, "LDA": 16.5, "HSE06": 0.2}], "agreement": {"margin": 0.15, "all methods": {"on_each_member's_sign": {"agree": 5, "disagree": 0, "too_close_to_tell": 1}, "on_each_pair's_order": {"agree": 10, "disagree": 4, "too_close_to_tell": 1}}, "r²SCAN against r²SCAN+rVV10": {"on_each_member's_sign": {"agree": 5, "disagree": 0, "too_close_to_tell": 1}, "on_each_pair's_order": {"agree": 15, "disagree": 0}, "mean_difference": -1.97, "mean_absolute_difference_as_percent_of_the_mean_size": 47.8, "mean_absolute_difference_in_changes_between_members_as_percent_of_their_mean_size": 66.3}, "PBEsol against r²SCAN+rVV10": {"on_each_member's_sign": {"agree": 6, "disagree": 0}, "on_each_pair's_order": {"agree": 15, "disagree": 0}, "mean_difference": -0.667, "mean_absolute_difference_as_percent_of_the_mean_size": 20.2, "mean_absolute_difference_in_changes_between_members_as_percent_of_their_mean_size": 30.3}, "LDA against r²SCAN+rVV10": {"on_each_member's_sign": {"agree": 6, "disagree": 0}, "on_each_pair's_order": {"agree": 14, "disagree": 0, "too_close_to_tell": 1}, "mean_difference": 0.833, "mean_absolute_difference_as_percent_of_the_mean_size": 20.2, "mean_absolute_difference_in_changes_between_members_as_percent_of_their_mean_size": 24.1}, "HSE06 against r²SCAN+rVV10": {"on_each_member's_sign": {"agree": 5, "disagree": 0, "too_close_to_tell": 1}, "on_each_pair's_order": {"agree": 11, "disagree": 4}, "mean_difference": -2.48, "mean_absolute_difference_as_percent_of_the_mean_size": 60.3, "mean_absolute_difference_in_changes_between_members_as_percent_of_their_mean_size": 93.8}}}, {"quantity": "the wurtzite phase's C33, in GPa", "methods_and_checks": ["DFT, for one domain at 0 K, from structures that the learned potential PET-MAD proposed. Each functional has its own relaxations. Against measurements, the stiffness of stress-free cells in r²SCAN+rVV10 had errors of −2 to +5% (5 values) in GaN."], "members": [{"member": "n = 0 (Ga48N48)", "r²SCAN+rVV10": 404.0, "r²SCAN": 399.0, "PBEsol": 382.0, "LDA": 409.0, "HSE06": 401.0}, {"member": "n = 1 (Ga45Ca2TaN48)", "r²SCAN+rVV10": 356.0, "r²SCAN": 352.0, "PBEsol": 336.0, "LDA": 359.0, "HSE06": 355.0}, {"member": "n = 2 (Ga42Ca4Ta2N48)", "r²SCAN+rVV10": 313.0, "r²SCAN": 310.0, "PBEsol": 296.0, "LDA": 315.0, "HSE06": 314.0}, {"member": "n = 4 (Ga36Ca8Ta4N48)", "r²SCAN+rVV10": 252.0, "r²SCAN": 250.0, "PBEsol": 237.0, "LDA": 252.0, "HSE06": 253.0}, {"member": "n = 6 (Ga30Ca12Ta6N48)", "r²SCAN+rVV10": 154.0, "r²SCAN": 152.0, "PBEsol": 157.0, "LDA": 160.0, "HSE06": 156.0}, {"member": "n = 8 (Ga24Ca16Ta8N48)", "r²SCAN+rVV10": 92.0, "r²SCAN": 102.0, "PBEsol": 97.0, "LDA": 129.0, "HSE06": 84.0}], "agreement": {"margin": 1.5, "all methods": {"on_each_member's_sign": {"agree": 6, "disagree": 0}, "on_each_pair's_order": {"agree": 15, "disagree": 0}}, "r²SCAN against r²SCAN+rVV10": {"on_each_member's_sign": {"agree": 6, "disagree": 0}, "on_each_pair's_order": {"agree": 15, "disagree": 0}, "mean_difference": -1.0, "mean_absolute_difference_as_percent_of_the_mean_size": 1.7, "mean_absolute_difference_in_changes_between_members_as_percent_of_their_mean_size": 3.7}, "PBEsol against r²SCAN+rVV10": {"on_each_member's_sign": {"agree": 6, "disagree": 0}, "on_each_pair's_order": {"agree": 15, "disagree": 0}, "mean_difference": -11.0, "mean_absolute_difference_as_percent_of_the_mean_size": 5.2, "mean_absolute_difference_in_changes_between_members_as_percent_of_their_mean_size": 9.3}, "LDA against r²SCAN+rVV10": {"on_each_member's_sign": {"agree": 6, "disagree": 0}, "on_each_pair's_order": {"agree": 15, "disagree": 0}, "mean_difference": 8.83, "mean_absolute_difference_as_percent_of_the_mean_size": 3.4, "mean_absolute_difference_in_changes_between_members_as_percent_of_their_mean_size": 8.9}, "HSE06 against r²SCAN+rVV10": {"on_each_member's_sign": {"agree": 6, "disagree": 0}, "on_each_pair's_order": {"agree": 15, "disagree": 0}, "mean_difference": -1.33, "mean_absolute_difference_as_percent_of_the_mean_size": 1.0, "mean_absolute_difference_in_changes_between_members_as_percent_of_their_mean_size": 2.9}}}]}